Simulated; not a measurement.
{"formula": "ZnCoPdO4", "space_group": "Imma", "property": "band gap", "method": {"name": "HSE06, without phonons or spin–orbit coupling", "program": "dft", "known_error": "In our tests on 44 magnetic insulators of 3d metals, HSE06 missed the measured gap, mostly an edge of absorption, by 0.7 eV on average, and was usually too wide."}, "notes": ["Whether the gap is direct is judged in the zone of the magnetic cell, which is twice as large as the crystal's primitive cell and folds its bands.", "HSE06 can hold up moments and open a false gap in a compound that is really a metal, as many with one d electron or a mixed valence are.", "The remaining notes are on the crystal's structure and ground state.", "r²SCAN+U can choose the wrong magnetic order, or give one to a crystal that really has none."], "values": {"band_gap_eV": 1.14, "gap_type": "direct", "least_direct_gap_eV": 1.14, "sizes_of_the_largest_moments_within_atomic_spheres_μB": {"Co": 2.61}}, "structure": {"cell": {"a": 5.86, "b": 6.039, "c": 8.673}, "sites": [["Zn", "4e", 0, 0.25, 0.6458], ["Co", "4c", 0.25, 0.25, 0.25], ["Pd", "4a", 0, 0, 0], ["O", "8h", 0, 0.0177, 0.2311], ["O", "8i", 0.2296, 0.25, 0.0001]], "relaxed_in": "r²SCAN+U (U = 2.3 eV on Co)", "starting_structure": "a calculated one from the Alexandria database"}, "ground_state": {"method": "r²SCAN+U", "program": "dft", "energy_above_hull_meV_per_atom": 53, "band_gap_eV": 0.27, "magnetic_order": "antiferromagnetic"}, "run_times": {"this_property": ["HSE06 single point with band energies, 2 runs (28 atoms, 30 k-points, spin-polarised): 2.5 min (bands at 5 k-points) and 3.0 min (bands at 7 k-points) on 16 vCPUs (AMD EPYC)."]}}